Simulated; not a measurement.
{"series": "A free film of a compound in the phase cubic (Fm-3m) with (100) faces, 6 layers of cations thick, at its crystal's own lattice, bare", "what_changes": "the compound", "about": "These values are gathered from the members' own records, and the series may have further members that aren't given here. A pair of members is compared in the methods that have both. The methods disagree on it if two put it in opposite orders, each by more than any stated margin, and it's otherwise too close to tell if one is within that margin. Signs are counted likewise. A percentage is null where the mean size is within the margin. Agreement between methods doesn't show that they're right.", "quantities": [{"quantity": "the mean surface energy of its two faces, in J/m²", "methods_and_checks": ["Single points, in VASP unless another code is named, on r²SCAN+rVV10 structures that the learned potential PET-MAD searched, at 0 K with static nuclei. One-shot HSE06 is HSE06's energy and levels on r²SCAN+rVV10's orbitals, without self-consistency. r²SCAN+rVV10's bare surface energies, as means over Wulff shapes, against 17 measured on oxides, nearly all by calorimetry on powders: 28% off on average (our mark is 25%), and 7 are too large in size; the changes between them are 79% off (mark 50%), and 37 of 49 go the right way. This missed our marks. The measurements disagree too: monoclinic ZrO2 has 3.45 J/m² by its heat of solution (Radha et al., 2009), and 1.93 by that of adsorbing water (Drazin and Castro, 2015). r²SCAN+rVV10's shifts of the outer atoms, against 18 from diffraction on TiO2, Al2O3, MgO and ZnO: 64% off on average (our mark is 40%), and 12 are too large in size; 16 of 18 have the right sign. This missed our marks. A search with twice the effort, from another seed, found a lower form, by over 0.02 J/m², in 0 of 40 bare films that keep their phase. The largest gain was 0.00 J/m², or 0% of their mean surface energy. The records give the forms so found, but a film with no such start may have missed as much."], "members": [{"member": "HfO2", "note": "It keeps its phase only while its symmetry is held.", "r²SCAN+rVV10": 2.968, "r²SCAN": 2.68, "PBEsol": 2.511, "LDA": 2.75, "one-shot HSE06": 2.511, "HSE06": 2.504}, {"member": "ZrO2", "note": "It keeps its phase only while its symmetry is held.", "r²SCAN+rVV10": 2.677, "r²SCAN": 2.409, "PBEsol": 2.242, "LDA": 2.502, "one-shot HSE06": 2.276, "HSE06": 2.275}], "agreement": {"margin": 0.02, "all methods": {"on_each_member's_sign": {"agree": 2, "disagree": 0}, "on_each_pair's_order": {"agree": 1, "disagree": 0}}, "r²SCAN against r²SCAN+rVV10": {"on_each_member's_sign": {"agree": 2, "disagree": 0}, "on_each_pair's_order": {"agree": 1, "disagree": 0}, "mean_difference": -0.278, "mean_absolute_difference_as_percent_of_the_mean_size": 9.8, "mean_absolute_difference_in_changes_between_members_as_percent_of_their_mean_size": 6.9}, "PBEsol against r²SCAN+rVV10": {"on_each_member's_sign": {"agree": 2, "disagree": 0}, "on_each_pair's_order": {"agree": 1, "disagree": 0}, "mean_difference": -0.446, "mean_absolute_difference_as_percent_of_the_mean_size": 15.8, "mean_absolute_difference_in_changes_between_members_as_percent_of_their_mean_size": 7.6}, "LDA against r²SCAN+rVV10": {"on_each_member's_sign": {"agree": 2, "disagree": 0}, "on_each_pair's_order": {"agree": 1, "disagree": 0}, "mean_difference": -0.197, "mean_absolute_difference_as_percent_of_the_mean_size": 7.0, "mean_absolute_difference_in_changes_between_members_as_percent_of_their_mean_size": 14.8}, "one-shot HSE06 against r²SCAN+rVV10": {"on_each_member's_sign": {"agree": 2, "disagree": 0}, "on_each_pair's_order": {"agree": 1, "disagree": 0}, "mean_difference": -0.429, "mean_absolute_difference_as_percent_of_the_mean_size": 15.2, "mean_absolute_difference_in_changes_between_members_as_percent_of_their_mean_size": 19.2}, "HSE06 against r²SCAN+rVV10": {"on_each_member's_sign": {"agree": 2, "disagree": 0}, "on_each_pair's_order": {"agree": 1, "disagree": 0}, "mean_difference": -0.433, "mean_absolute_difference_as_percent_of_the_mean_size": 15.3, "mean_absolute_difference_in_changes_between_members_as_percent_of_their_mean_size": 21.3}}}, {"quantity": "the film's energy over the compound's usual crystal, in meV per cation", "methods_and_checks": ["Single points, in VASP unless another code is named, on r²SCAN+rVV10 structures that the learned potential PET-MAD searched, at 0 K with static nuclei. One-shot HSE06 is HSE06's energy and levels on r²SCAN+rVV10's orbitals, without self-consistency. r²SCAN+rVV10's bare surface energies, as means over Wulff shapes, against 17 measured on oxides, nearly all by calorimetry on powders: 28% off on average (our mark is 25%), and 7 are too large in size; the changes between them are 79% off (mark 50%), and 37 of 49 go the right way. This missed our marks. The measurements disagree too: monoclinic ZrO2 has 3.45 J/m² by its heat of solution (Radha et al., 2009), and 1.93 by that of adsorbing water (Drazin and Castro, 2015). r²SCAN+rVV10's shifts of the outer atoms, against 18 from diffraction on TiO2, Al2O3, MgO and ZnO: 64% off on average (our mark is 40%), and 12 are too large in size; 16 of 18 have the right sign. This missed our marks. A search with twice the effort, from another seed, found a lower form, by over 0.02 J/m², in 0 of 40 bare films that keep their phase. The largest gain was 0.00 J/m², or 0% of their mean surface energy. The records give the forms so found, but a film with no such start may have missed as much."], "members": [{"member": "HfO2", "note": "It keeps its phase only while its symmetry is held.", "r²SCAN+rVV10": 987.3, "r²SCAN": 941.4, "PBEsol": 866.8, "LDA": 892.6, "one-shot HSE06": 901.7, "HSE06": 898.8}, {"member": "ZrO2", "note": "It keeps its phase only while its symmetry is held.", "r²SCAN+rVV10": 856.8, "r²SCAN": 814.3, "PBEsol": 745.1, "LDA": 766.4, "one-shot HSE06": 785.3, "HSE06": 780.6}], "agreement": {"margin": 3.0, "all methods": {"on_each_member's_sign": {"agree": 2, "disagree": 0}, "on_each_pair's_order": {"agree": 1, "disagree": 0}}, "r²SCAN against r²SCAN+rVV10": {"on_each_member's_sign": {"agree": 2, "disagree": 0}, "on_each_pair's_order": {"agree": 1, "disagree": 0}, "mean_difference": -44.2, "mean_absolute_difference_as_percent_of_the_mean_size": 4.8, "mean_absolute_difference_in_changes_between_members_as_percent_of_their_mean_size": 2.6}, "PBEsol against r²SCAN+rVV10": {"on_each_member's_sign": {"agree": 2, "disagree": 0}, "on_each_pair's_order": {"agree": 1, "disagree": 0}, "mean_difference": -116.0, "mean_absolute_difference_as_percent_of_the_mean_size": 12.6, "mean_absolute_difference_in_changes_between_members_as_percent_of_their_mean_size": 6.7}, "LDA against r²SCAN+rVV10": {"on_each_member's_sign": {"agree": 2, "disagree": 0}, "on_each_pair's_order": {"agree": 1, "disagree": 0}, "mean_difference": -92.5, "mean_absolute_difference_as_percent_of_the_mean_size": 10.0, "mean_absolute_difference_in_changes_between_members_as_percent_of_their_mean_size": 3.3}, "one-shot HSE06 against r²SCAN+rVV10": {"on_each_member's_sign": {"agree": 2, "disagree": 0}, "on_each_pair's_order": {"agree": 1, "disagree": 0}, "mean_difference": -78.5, "mean_absolute_difference_as_percent_of_the_mean_size": 8.5, "mean_absolute_difference_in_changes_between_members_as_percent_of_their_mean_size": 10.8}, "HSE06 against r²SCAN+rVV10": {"on_each_member's_sign": {"agree": 2, "disagree": 0}, "on_each_pair's_order": {"agree": 1, "disagree": 0}, "mean_difference": -82.3, "mean_absolute_difference_as_percent_of_the_mean_size": 8.9, "mean_absolute_difference_in_changes_between_members_as_percent_of_their_mean_size": 9.4}}}, {"quantity": "the film's gap, in eV", "methods_and_checks": ["Single points, in VASP unless another code is named, on r²SCAN+rVV10 structures that the learned potential PET-MAD searched, at 0 K with static nuclei. One-shot HSE06 is HSE06's energy and levels on r²SCAN+rVV10's orbitals, without self-consistency. The crystals' ionisation energies in HSE06, one-shot or self-consistent, against 9 from photoemission on oxides and GaN: 7% off on average (our mark is 10%), and 3 are too large in size; the changes between them are 71% off (mark 50%), and 24 of 27 go the right way. This missed our marks. A search with twice the effort, from another seed, found a lower form, by over 0.02 J/m², in 0 of 40 bare films that keep their phase. The largest gain was 0.00 J/m², or 0% of their mean surface energy. The records give the forms so found, but a film with no such start may have missed as much. One-shot gaps are wider than self-consistent ones by 10% in TiO2, 32% in CeO2, and within 5% of them in our other compounds that had both."], "members": [{"member": "HfO2", "note": "It keeps its phase only while its symmetry is held.", "r²SCAN+rVV10": 2.52, "one-shot HSE06": 3.69, "HSE06": 3.57}, {"member": "ZrO2", "note": "It keeps its phase only while its symmetry is held.", "r²SCAN+rVV10": 2.72, "one-shot HSE06": 3.89, "HSE06": 3.76}], "agreement": {"margin": 0.05, "all methods": {"on_each_member's_sign": {"agree": 2, "disagree": 0}, "on_each_pair's_order": {"agree": 1, "disagree": 0}}, "one-shot HSE06 against r²SCAN+rVV10": {"on_each_member's_sign": {"agree": 2, "disagree": 0}, "on_each_pair's_order": {"agree": 1, "disagree": 0}, "mean_difference": 1.17, "mean_absolute_difference_as_percent_of_the_mean_size": 44.7, "mean_absolute_difference_in_changes_between_members_as_percent_of_their_mean_size": 0.0}, "HSE06 against r²SCAN+rVV10": {"on_each_member's_sign": {"agree": 2, "disagree": 0}, "on_each_pair's_order": {"agree": 1, "disagree": 0}, "mean_difference": 1.04, "mean_absolute_difference_as_percent_of_the_mean_size": 39.9, "mean_absolute_difference_in_changes_between_members_as_percent_of_their_mean_size": 5.0}}}, {"quantity": "the crystal's ionisation energy through the film's faces, as their mean, in eV", "methods_and_checks": ["Single points, in VASP unless another code is named, on r²SCAN+rVV10 structures that the learned potential PET-MAD searched, at 0 K with static nuclei. One-shot HSE06 is HSE06's energy and levels on r²SCAN+rVV10's orbitals, without self-consistency. The crystals' ionisation energies in HSE06, one-shot or self-consistent, against 9 from photoemission on oxides and GaN: 7% off on average (our mark is 10%), and 3 are too large in size; the changes between them are 71% off (mark 50%), and 24 of 27 go the right way. This missed our marks. A search with twice the effort, from another seed, found a lower form, by over 0.02 J/m², in 0 of 40 bare films that keep their phase. The largest gain was 0.00 J/m², or 0% of their mean surface energy. The records give the forms so found, but a film with no such start may have missed as much. One-shot gaps are wider than self-consistent ones by 10% in TiO2, 32% in CeO2, and within 5% of them in our other compounds that had both."], "members": [{"member": "HfO2", "note": "It keeps its phase only while its symmetry is held.", "r²SCAN+rVV10": 8.12, "one-shot HSE06": 8.82, "HSE06": 8.86}, {"member": "ZrO2", "note": "It keeps its phase only while its symmetry is held.", "r²SCAN+rVV10": 7.89, "one-shot HSE06": 8.58, "HSE06": 8.64}], "agreement": {"margin": 0.05, "all methods": {"on_each_member's_sign": {"agree": 2, "disagree": 0}, "on_each_pair's_order": {"agree": 1, "disagree": 0}}, "one-shot HSE06 against r²SCAN+rVV10": {"on_each_member's_sign": {"agree": 2, "disagree": 0}, "on_each_pair's_order": {"agree": 1, "disagree": 0}, "mean_difference": 0.695, "mean_absolute_difference_as_percent_of_the_mean_size": 8.7, "mean_absolute_difference_in_changes_between_members_as_percent_of_their_mean_size": 4.3}, "HSE06 against r²SCAN+rVV10": {"on_each_member's_sign": {"agree": 2, "disagree": 0}, "on_each_pair's_order": {"agree": 1, "disagree": 0}, "mean_difference": 0.745, "mean_absolute_difference_as_percent_of_the_mean_size": 9.3, "mean_absolute_difference_in_changes_between_members_as_percent_of_their_mean_size": 4.3}}}, {"quantity": "the mean surface stress, in N/m", "methods_and_checks": ["Single points, in VASP unless another code is named, on r²SCAN+rVV10 structures that the learned potential PET-MAD searched, at 0 K with static nuclei. One-shot HSE06 is HSE06's energy and levels on r²SCAN+rVV10's orbitals, without self-consistency. It hasn't been checked against measurements. A search with twice the effort, from another seed, found a lower form, by over 0.02 J/m², in 0 of 40 bare films that keep their phase. The largest gain was 0.00 J/m², or 0% of their mean surface energy. The records give the forms so found, but a film with no such start may have missed as much."], "members": [{"member": "HfO2", "note": "It keeps its phase only while its symmetry is held.", "r²SCAN+rVV10": -4.14}, {"member": "ZrO2", "note": "It keeps its phase only while its symmetry is held.", "r²SCAN+rVV10": -3.97}]}]}